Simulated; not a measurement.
{"formula": "Sr7H12Cl2", "space_group": "P-6", "property": "band gap under pressure", "method": {"name": "r²SCAN, from cells of slightly less and more volume with the shape and atoms relaxed, at 0 K", "program": "dft", "known_error": "In our tests of r²SCAN on nine mostly stiff crystals without moments, the gap's dE/d ln V was on average 1.0 eV from the measured one and its dE/dP 7 meV per GPa, though a soft crystal's error per GPa can be many times that."}, "notes": ["The remaining notes are on the crystal's structure and ground state.", "The gap in r²SCAN is typically 20 to 30% too narrow, by our tests."], "caution": "Some of these results are doubtful; see the notes after them.", "values": {"gap_slope_with_pressure_meV_per_GPa": 38.4, "gap_slope_with_log_volume_eV": -1.56, "least_direct_gap_slope_with_log_volume_eV": -0.93, "hydrostatic_bulk_modulus_GPa": 40.6}, "structure": {"cell": {"a": 9.962, "c": 3.933}, "sites": [["Sr", "1a", 0, 0, 0], ["Sr", "3j", 0.4123, 0.1077, 0], ["Sr", "3k", 0.1172, 0.7174, 0.5], ["H", "3j", 0.1188, 0.2766, 0], ["H", "3j", 0.4248, 0.3652, 0], ["H", "3k", 0.0489, 0.4396, 0.5], ["H", "3k", 0.2161, 0.113, 0.5], ["Cl", "1c", "1/3", "2/3", 0], ["Cl", "1f", "2/3", "1/3", 0.5]], "relaxed_in": "r²SCAN", "starting_structure": "a calculated one from the Materials Project"}, "ground_state": {"method": "r²SCAN", "program": "dft", "energy_above_hull_meV_per_atom": 0, "band_gap_eV": 4.42, "magnetic_order": "none"}, "notes_on_the_results": {"notes": ["With 2% less and more volume (steps of 0.02 in ln V), and the shape and atoms relaxed, the pressure changes by +0.84 and −0.78 GPa, which is a bulk modulus of 40.6 GPa. Each 1% of volume changes a by 0.34% and c by 0.32%.", "The r²SCAN gap changes by +28 meV when squeezed and by −34 meV when stretched, so dE/d ln V is −1.56 eV and dE/dP is 38.4 meV per GPa.", "The least direct gap changes by +16 meV when squeezed and by −22 meV when stretched, so its dE/d ln V is −0.93 eV and its dE/dP is 23.0 meV per GPa.", "A slope of under 1 eV in the volume is within the method's error, so even its sign is unsure."]}, "run_times": {"this_property": ["r²SCAN relaxation in a fixed cell, 5 runs (21 atoms, 160 k-points): from 9 s (1 step) to 15 s (3 steps) on 16 vCPUs (AMD EPYC), summing to 59 s.", "r²SCAN single point with band energies, 3 runs (21 atoms, 54 k-points, bands at 34 k-points): 9 to 11 s each on 16 vCPUs (AMD EPYC), summing to 30 s.", "Together these used 24 vCPU-minutes."]}}